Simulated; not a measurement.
{"formula": "Be2SnSiAs4", "space_group": "I-4", "property": "point defect", "of": {"defect": "Sn vacancy"}, "method": {"name": "HSE06 supercell at one k-point, with the atoms held where r²SCAN left them after a search in PBEsol, and corrected for its size", "program": "VASP 6.6.1, with our DFT code for the band gap and the permittivities, our DFT code for the step to the valence-band top, and pydefect 0.10.1 for the correction", "known_error": "This sort of defect wasn't checked systematically, but donors' levels deeper than 0.1 eV were 0.3 eV from measured ones on average, and anion vacancies' 0.5 eV. Any check of this hybrid's levels against measurement, here or in the notes, used r²SCAN's step from the supercell's highest filled level to the valence-band top. None was repeated with the hybrid's own step, which is used here. That step is calculated in our DFT code, and is taken to be the same in VASP."}, "notes": ["Charges from +2 to −4 were calculated, in a supercell of 48 atoms whose images lie 10.2 Å apart. There, at one mean-value k-point, away from Γ, VASP relaxed 44 defect structures with PBEsol, and then, with r²SCAN, the best at each charge that the defect held. A relaxation stops, often at its first step in the second functional, once it is predicted to gain under 4 meV more in the first or 8 meV in the second, and that gain is counted. One that runs out of steps may have up to 50 meV left. The size correction (after Kumagai and Oba) uses a static permittivity of 12.0 to 12.1 by axis.", "The remaining notes are on the crystal's structure and ground state.", "With spin–orbit coupling a gap in r²SCAN is usually too narrow, so it needn't be nearer the real one than the gap without."], "caution": "Some of these results are doubtful; see the notes after them.", "values": {"host_band_gap_eV": 1.31, "stable_charges": null, "transition_levels": [{"charges": "+2/+1", "above_valence_band_eV": 0.02, "below_conduction_band_eV": 1.3}, {"charges": "+1/0", "above_valence_band_eV": null, "below_conduction_band_eV": null}, {"charges": "0/-2", "above_valence_band_eV": 1.2, "below_conduction_band_eV": 0.11}, {"charges": "-2/-3", "above_valence_band_eV": null, "below_conduction_band_eV": null}]}, "structure": {"cell": {"a": 5.475, "c": 10.974}, "sites": [["Be", "2a", 0, 0, 0], ["Be", "2c", 0, 0.5, 0.25], ["Sn", "2b", 0, 0, 0.5], ["Si", "2d", 0, 0.5, 0.75], ["As", "8g", 0.2164, 0.23, 0.1322]], "relaxed_in": "r²SCAN", "starting_structure": "a calculated one from the Open Quantum Materials Database"}, "ground_state": {"method": "r²SCAN", "program": "our DFT code", "energy_above_hull_meV_per_atom": 14, "magnetic_order": "none"}, "notes_on_the_results": {"notes": ["VASP then ran HSE06 on seven of the defect's structures and on the perfect cell, with the atoms held. Those are the states that were stable in r²SCAN or might become so, and the hybrid hasn't tested any other charge. The valence-band top is the perfect cell's highest level, moved by HSE06's own step from its k-point to the true top, and the gap of 1.3 eV is HSE06's by our DFT code. These values leave out spin–orbit coupling, which narrows the ground state's gap by 0.10 eV. The step from the perfect cell's highest filled level to the valence-band top is 0.60 eV, by two HSE06 runs in our DFT code on r²SCAN's structures: the perfect supercell at its one k-point, and the crystal's own cell on a k-mesh. Having only one k-point shifts that level, usually downwards through the exact exchange, and counting the step from it cancels that error.", "A hybrid can put a charge's structures and spins in another order than r²SCAN does, and tends to favour bonds between anions. So any other one that r²SCAN had relaxed was to be repeated too, if by r²SCAN's differences of energy it would come within 0.2 eV of being stable in HSE06, or within 0.8 eV where it has more such bonds than r²SCAN's choice. That added one run, at a charge of −2, but that changes none of the stable states.", "The level (+2/+1) lies 0.02 eV above the valence-band top and 1.30 eV below the conduction-band bottom. (0/−2) lies 1.20 eV above the valence-band top and 0.11 eV below the conduction-band bottom.", "At a charge of −3, with one unpaired electron and 67% of the atoms' spin on two As, its 4 nearest As (at first 2.59 Å away) move about 0.2 Å inwards. At a charge of −2, with two unpaired electrons and 65% of the atoms' spin on three As, its 4 nearest As (at first 2.59 Å away) move about 0.2 Å inwards. At a charge of 0, one As atom nearby moves 2.4 Å, into the empty site, and then has 3 As at 2.50 Å. At a charge of +1, with one unpaired electron and 48% of the atoms' spin on one Si, one As atom nearby moves 2.4 Å, into the empty site, and then has 3 As at 2.49 Å. At a charge of +2, one As atom nearby moves 2.4 Å, into the empty site, and then has 3 As at 2.49 Å.", "At a charge of −2 or above, the vacancy's holes can bond the anions around it in many ways. So further starting structures brought those anions together, or moved one towards the empty site. The most promising new structures, if any, were also relaxed in r²SCAN, and count where it finds them clearly lower. A still lower one isn't ruled out. That near the valence-band top, and at so high a charge, (+2/+1) may not lie in the gap at all, given the error of the correction for the cell's size. That near the conduction-band bottom, and at so high a charge, (0/−2) and (−2/−3) may not lie in the gap at all, given the error of the correction for the cell's size.", "Each charge's spin was chosen at a k-point that splits degenerate levels, and in PBEsol unless another came close there, so a higher one may be the true one. At a charge of 0, +1 and +2 it has in effect become As on Sn's site beside a vacancy of As. No barrier to that change was calculated, so a plain vacancy may persist, with other levels. Only the nearest neighbours are listed, so longer bonds may be left out.", "The closed shell at a charge of −4 didn't come out stable, but may be, since in r²SCAN the size correction and the valence-band top's move to HSE06's come to over two thirds of its level's height.", "Separate calculations, on this crystal or similar ones, suggest that, at a charge of +1, 0, −2, −3 or −4, the vacancy may have a lower structure than this search found. So the values that this is estimated to change most aren't given, and others may be off by some tenths of an eV. The other values and notes are for the structures that were found, which may persist behind a barrier that wasn't calculated.", "The remaining notes are on the crystal's structure and ground state.", "At its size, the gap in r²SCAN is typically 20 to 40% too narrow, by our tests, and can be under half the real one."]}, "run_times": {"this_property": ["Our DFT code, r²SCAN single point (8 atoms, 75 k-points): 7 s on 4 vCPUs (AMD EPYC).", "Our DFT code, HSE06 single point with band energies (8 atoms, 5×5×5 k-mesh, bands at 4 k-points): 92 s on 16 vCPUs (AMD EPYC).", "Our DFT code, r²SCAN single point with band energies (8 atoms, 128 k-points, bands at 4 k-points): 9 s on 4 vCPUs (AMD EPYC).", "Our DFT code, r²SCAN DFPT Γ-point phonons, permittivity and Born charges with their ground state (8 atoms, 128 k-points, 432-point k-mesh for the density and further k-points of its own for the field's response): 82 s on 16 vCPUs (AMD EPYC).", "pydefect, finite-size charge corrections, 48 runs: 2 to 3 s each on 4 vCPUs, summing to 99 s.", "Our DFT code, HSE06 single point of the perfect supercell for the step to the valence-band top (48 atoms, 1 k-point): 8 s on 16 vCPUs (Intel Xeon).", "Our DFT code, HSE06 single point with band edges for the step to the valence-band top (8 atoms, 125 k-points): 8 s on 16 vCPUs (Intel Xeon).", "Its runs, timed or not, include those on the perfect crystal, and the semilocal search for the defect's structures."]}}